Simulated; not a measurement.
{"formula": "PdPtAl3", "space_group": "P3m1", "property": "electric field gradients and quadrupole couplings", "method": {"name": "r²SCAN", "program": "dft", "known_error": "In our tests on 74 crystals, 83 quadrupole couplings of various elements lay typically 10% from the measured ones, and within 25% four times in five, though small ones can be far off."}, "notes": ["Spin–orbit coupling is left out, which can move the gradients at and beside Pt. In our tests it moved some heavy elements' by next to nothing, and Bi's in Bi₂Se₃ by over half."], "caution": "Some of these results are doubtful; see the notes after them.", "values": {"sites": null}, "structure": {"cell": {"a": 4.216, "c": 5.172}, "sites": [["Pd", "1a", 0, 0, 0], ["Pt", "1b", "1/3", "2/3", 0.3224], ["Al", "1a", 0, 0, 0.5152], ["Al", "1b", "1/3", "2/3", 0.808], ["Al", "1c", "2/3", "1/3", 0.1738]], "relaxed_in": "r²SCAN", "starting_structure": "a calculated one from the Open Quantum Materials Database"}, "ground_state": {"method": "r²SCAN", "program": "dft", "energy_above_hull_meV_per_atom": 1, "magnetic_order": "none"}, "notes_on_the_results": {"notes": ["The gradients are for atoms at rest. Vzz is the tensor's principal value of largest size, in 10²¹ V/m², and η its asymmetry. A site's number counts its element's sites in the structure's order. None is given as a value, since a gradient at Pt didn't settle.", "The gradient at Pt didn't settle, since its Vzz of about −0.23 changes by 0.27 on a coarser mesh of k-points.", "Vzz at other sites: Pd −2.89, Al1 −2.35, Al2 −2.78, Al3 +4.62.", "At another element's site that isn't called unsure, a coarser mesh of k-points may change the gradient by up to a quarter, or by 0.04 × 10²¹ V/m² where it is small."]}, "run_times": {"this_property": ["r²SCAN single point with electric field gradients (5 atoms, 5,808 k-points, 800 eV cutoff): 24 s on 16 vCPUs (AMD EPYC).", "r²SCAN single point with electric field gradients (5 atoms, 2,250 k-points, 800 eV cutoff): 38 s on 4 vCPUs (AMD EPYC).", "Together these used 8.9 vCPU-minutes."]}}